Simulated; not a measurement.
{"formula": "Li2TaNbO6", "space_group": "R3", "property": "elastic stiffness", "method": {"name": "r²SCAN, from the stresses under strains of about 1% with the atoms relaxed, at 0 K", "program": "dft", "known_error": "In our tests of r²SCAN on semiconductors and insulators without moments, the bulk modulus was typically 6% from the measured one (167 crystals), and the shear modulus 4%, mostly too high (57)."}, "notes": ["The constants are the independent ones, in Voigt's notation, with x along a and y in the plane of a and b.", "The first three moduli are a polycrystal's, as Hill's means of Reuss's and Voigt's bounds, and they give the sound speeds and the Debye temperature. The hydrostatic bulk modulus is a single crystal's, in the limit of zero pressure. The minimum conductivity is Cahill's estimate of what vibrations alone would carry in the same solid fully disordered, at high temperature, and isn't the crystal's.", "An elastically stable crystal can still have unstable vibrations.", "The values leave out spin–orbit coupling.", "The remaining notes are on the crystal's structure and ground state.", "In a wide-gap oxide of Ti, V, Nb, Ta, Mo or W, the gap in r²SCAN is typically 0 to 15% below the measured edge of absorption, by our tests."], "values": {"bulk_modulus_GPa": 125, "shear_modulus_GPa": 79.1, "young_modulus_GPa": 196, "poisson_ratio": 0.24, "elastically_stable": true, "elastic_constants_GPa": {"C11": 223, "C12": 59.5, "C13": 76.3, "C33": 262, "C44": 75.2, "C14": 3.6, "C15": 0.7}, "density_g_per_cm3": 6.05, "hydrostatic_bulk_modulus_GPa": 124, "bulk_modulus_bounds_GPa": [124, 126], "shear_modulus_bounds_GPa": [78.9, 79.4], "universal_anisotropy_index": 0.04, "bulk_over_shear_modulus": 1.58, "young_moduli_along_x_y_z_GPa": [193, 193, 220], "linear_compressibilities_along_x_y_z_per_TPa": [2.98, 2.98, 2.08], "longitudinal_sound_speed_km_per_s": 6.17, "transverse_sound_speed_km_per_s": 3.62, "mean_sound_speed_km_per_s": 4.01, "debye_temperature_K": 545, "minimum_lattice_thermal_conductivity_W_per_m_K": 1.6}, "structure": {"cell": {"a": 5.136, "c": 13.84}, "sites": [["Li", "3a", 0, 0, 0], ["Li", "3a", 0, 0, 0.4965], ["Ta", "3a", 0, 0, 0.7152], ["Nb", "3a", 0, 0, 0.2159], ["O", "9b", 0.0456, 0.3437, 0.7814], ["O", "9b", 0.0466, 0.7029, 0.2817]], "relaxed_in": "r²SCAN", "starting_structure": "an ordered model of a disordered alloy, made by putting other elements into a structure from the Materials Project or the Crystallography Open Database and relaxing it with the learned potential PET-OMat"}, "ground_state": {"method": "r²SCAN", "program": "dft", "energy_above_hull_meV_per_atom": 2, "magnetic_order": "none"}, "run_times": {"this_property": ["r²SCAN relaxation in a fixed cell for the elastic constants, 5 runs (10 atoms, 6×6×6 k-mesh): from 5 s (2 steps) to 20 s (6 steps) on 16 vCPUs (AMD EPYC), summing to 79 s."]}}